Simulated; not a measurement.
{"formula": "C4H12CuN2O6", "space_group": "C2/c", "property": "effective masses", "method": {"name": "r²SCAN+rVV10 without spin–orbit coupling or phonons, as the bare bands' conductivity masses, averaged over each edge's carriers at 300 K", "program": "The DFT code and BoltzTraP2 26.3.1"}, "notes": ["A carrier's mass is the harmonic mean over directions.", "The distance to the next band is the least at one k-point, among the states within 0.1 eV of the edge.", "The moments are held in their order, which a real crystal may have lost at 300 K. Another order, even of nearly the same energy, can halve or double a heavy mass.", "Values are capped at 50 mₑ. A heavier mass is only rough, and the interpolation's noise can make it far too light.", "The remaining notes are on the crystal's structure and ground state.", "r²SCAN binds monovalent Cu in oxides too weakly against divalent Cu and the metal, by about 0.1 eV for each Cu atom in our test against measurement. So it makes Cu₂O unstable against CuO and Cu, though the real one is stable.", "Without a U, the gap in r²SCAN+rVV10 of a compound with moments on an open d shell can be several times too narrow.", "r²SCAN+rVV10 can choose the wrong magnetic order, or give one to a crystal that really has none."], "caution": "Some of these results are doubtful; see the notes after them.", "structure": {"cell": {"a": 13.846, "b": 5.43, "c": 11.295, "beta": 111.67}, "sites": [["N", "8f", 0.1243, 0.0823, 0.8854], ["H", "8f", 0.0409, 0.2875, 0.1381], ["H", "8f", 0.0581, 0.1404, 0.8967], ["H", "8f", 0.1157, 0.114, 0.7931], ["H", "8f", 0.1503, 0.0152, 0.1363], ["H", "8f", 0.1335, 0.1018, 0.4044], ["H", "8f", 0.1409, 0.4249, 0.2688], ["Cu", "4c", 0.25, 0.25, 0], ["C", "8f", 0.1212, 0.3549, 0.1719], ["C", "8f", 0.1227, 0.4274, 0.5882], ["O", "8f", 0.0774, 0.2346, 0.6029], ["O", "8f", 0.1657, 0.4458, 0.5077], ["O", "8f", 0.191, 0.1663, 0.1702]], "relaxed_in": "r²SCAN+rVV10", "starting_structure": "a measured one from the Crystallography Open Database"}, "values": {"electron_mass_mₑ": "over 50", "electron_masses_by_direction_mₑ": {"along c": "over 50", "along b": "over 50", "normal to the bc plane": "over 50"}, "electron_density_of_states_mass_mₑ": 22, "effective_density_of_conduction_states_at_300_K_per_cm3": 2.5e+21, "distance_to_the_next_conduction_band_of_its_spin_eV": 0.0, "hole_mass_mₑ": 41, "hole_masses_by_direction_mₑ": {"at 8° from c": 28, "along b": "over 50", "at 8° from the normal to the bc plane": "over 50"}, "hole_density_of_states_mass_mₑ": 13, "effective_density_of_valence_states_at_300_K_per_cm3": 1.2e+21, "distance_to_the_next_valence_band_of_its_spin_eV": 0.0}, "ground_state": {"method": "r²SCAN+rVV10", "program": "dft", "energy_above_hull_meV_per_atom": 125, "magnetic_order": "antiferromagnetic"}, "notes_on_the_results": {"notes": ["Electrons: 62 mₑ along c, 66 along b and 1600 normal to the bc plane, with a harmonic mean of 95. Their density-of-states mass, with all bands and valleys, is 21.7 mₑ. At the edge's own wavevector, the next band of its spin lies 0.03 eV higher. Among the states within 0.1 eV of the edge, that vertical distance falls to zero.", "Holes: 27.5 mₑ at 8° from c, 51 along b and 59 at 8° from the normal to the bc plane, with a harmonic mean of 41.2. Their density-of-states mass, with all bands and valleys, is 13.2 mₑ. At the edge's own wavevector, the next band of its spin lies 0.05 eV lower. Among the states within 0.1 eV of the edge, that vertical distance falls to zero.", "The gap of these bands, 1.88 eV, is well under HSE06's, 4.22, but HSE06 can overstate the gaps of such compounds, so either may be the nearer.", "The magnetic cell is twice as large as the crystal's primitive cell. That folds the bands, so the next band can be the same one, brought from another wavevector.", "The interpolation failed our checks on a uniform k-mesh of 72 points, so these masses are from one of 192, with any finer points near the band edges.", "The remaining notes are on the crystal's structure and ground state.", "Its volume ends 7% smaller than in the measured structure from which it began. The calculation leaves out thermal and zero-point expansion."], "on_the_method": {"known_error": "We have no test on magnets or on crystals of molecules or on bands as narrow as its electrons' and holes', whose masses depend strongly on the functional, and whose real carriers often hop as small polarons."}}, "run_times": {"this_property": ["r²SCAN+rVV10 single point with band energies, 11 runs (100 atoms, 60 k-points, spin-polarised): from 19 s (bands at 5 k-points) to 6.7 min (bands at 320 k-points) on 16 vCPUs, summing to 31 min.", "BoltzTraP2, band interpolation and Boltzmann transport, 2 runs (100 atoms, 12 bands): 4 s (37 irreducible k-points) and 7 s (184 irreducible k-points) on 4 vCPUs (AMD EPYC).", "Together these used 8.2 vCPU-hours."]}}